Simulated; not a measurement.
{"formula": "NaLa(SO4)2·H2O", "space_group": "P3_121", "property": "effective masses", "method": {"name": "r²SCAN without spin–orbit coupling or phonons, as the bare bands' conductivity masses, averaged over each edge's carriers at 300 K", "program": "The DFT code and BoltzTraP2 26.3.1"}, "notes": ["A carrier's mass is the harmonic mean over directions.", "The distance to the next band is the least at one k-point, among the states within 0.1 eV of the edge.", "A density-of-states mass gives the effective density of states at 300 K, and can lie under the conductivity mass where a band isn't parabolic.", "Values are capped at 50 mₑ. A heavier mass is only rough, and the interpolation's noise can make it far too light.", "The remaining notes are on the crystal's structure and ground state.", "The gap in r²SCAN is typically 20 to 30% too narrow, by our tests."], "caution": "Some of these results are doubtful; see the notes after them.", "structure": {"cell": {"a": 7.075, "c": 12.956}, "sites": [["Na", "3a", 0.4759, 0, "1/3"], ["La", "3b", 0.435, 0, "5/6"], ["H", "6c", 0.06, 0.9534, 0.5311], ["S", "6c", 0.0119, 0.4551, 0.413], ["O", "3b", 0.0762, 0, "5/6"], ["O", "6c", 0.1171, 0.6191, 0.8459], ["O", "6c", 0.1322, 0.3953, 0.9854], ["O", "6c", 0.1345, 0.64, 0.3412], ["O", "6c", 0.1607, 0.4068, 0.473]], "relaxed_in": "r²SCAN", "starting_structure": "a measured one from the Crystallography Open Database"}, "values": {"electron_mass_mₑ": "over 50", "electron_masses_by_direction_mₑ": {"in the ab plane": "over 50", "along c": "over 50"}, "electron_density_of_states_mass_mₑ": 45, "effective_density_of_conduction_states_at_300_K_per_cm3": 7.5e+21, "conduction_bottom_at": "Γ", "distance_to_the_next_conduction_band_eV": 0.0, "hole_mass_mₑ": 12, "hole_masses_by_direction_mₑ": {"in the ab plane": 8.5, "along c": "over 50"}, "hole_density_of_states_mass_mₑ": 18, "effective_density_of_valence_states_at_300_K_per_cm3": 1.9e+21, "valence_top_at": "Γ", "distance_to_the_next_valence_band_eV": 0.0}, "ground_state": {"method": "r²SCAN", "program": "dft", "energy_above_hull_meV_per_atom": 0, "magnetic_order": "none"}, "notes_on_the_results": {"notes": ["Electrons, whose edge lies at Γ: 740 mₑ in the ab plane and 240 along c, with a harmonic mean of 440. Their density-of-states mass, with all bands and valleys, is 44.9 mₑ. At the edge's own wavevector, the next band lies 0.02 eV higher. Among the states within 0.1 eV of the edge, that vertical distance falls to zero.", "Holes, whose edge lies at Γ: 8.53 mₑ in the ab plane and 100 along c, with a harmonic mean of 12.3. Their density-of-states mass, with all bands and valleys, is 18.1 mₑ. At the edge's own wavevector, the next band lies 0.05 eV lower. Among the states within 0.1 eV of the edge, that vertical distance falls to zero.", "The interpolation failed our checks on a uniform k-mesh of 144 points, so these masses are from one of 320, with any finer points near the band edges.", "The remaining notes are on the crystal's structure and ground state.", "Learned potentials relaxed some other structures of this formula and put them higher, and DFT didn't calculate them, so one may still be lower."], "on_the_method": {"known_error": "We have no test on bands as narrow as its electrons' and holes', whose masses depend strongly on the functional, and whose real carriers often hop as small polarons."}}, "run_times": {"this_property": ["r²SCAN single point with band energies, 9 runs (45 atoms, 36 k-points): from 15 s (bands at 2 k-points) to 4.6 min (bands at 320 k-points) on 16 vCPUs (AMD EPYC), summing to 21 min.", "BoltzTraP2, band interpolation and Boltzmann transport, 2 runs (45 atoms, 34 bands): 7 s (223 irreducible k-points) and 8 s (70 irreducible k-points) on 4 vCPUs (Intel Xeon).", "Together these used 5.5 vCPU-hours."]}}